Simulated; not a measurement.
{"formula": "InAlP2", "space_group": "P-4m2", "property": "a calculation that gave no result", "of": {"calculation": "a search for hops in a learned potential", "settings": {"ion": "P", "by": "interstitial"}}, "method": {"name": "a search for hops in a learned potential, for the crystal as relaxed in r²SCAN", "program": "UPET 0.3.1, and the DFT code"}, "notes": ["The remaining notes are on the crystal's structure and ground state.", "The gap in r²SCAN is typically 20 to 30% too narrow, by our tests."], "caution": "The crystal's structure or ground state is in some doubt; see the notes after the results.", "structure": {"cell": {"a": 4.017, "c": 5.693}, "sites": [["In", "1a", 0, 0, 0], ["Al", "1c", 0.5, 0.5, 0.5], ["P", "2g", 0, 0.5, 0.2725]], "relaxed_in": "r²SCAN", "starting_structure": "a calculated one, made by putting other elements into a structure from the Materials Project or the Crystallography Open Database and relaxing it with the learned potential PET-OMat"}, "ground_state": {"method": "r²SCAN", "program": "dft", "energy_above_hull_meV_per_atom": 14, "magnetic_order": "none"}, "notes_on_the_results": {"notes": ["No barrier is given for interstitial P, since the learned potential PET-MAD lets the extra P bond to another, as a neutral atom would and an ion wouldn't, so it may have missed the ion's own hops. So DFT had no sound path to calculate. The search ran in the learned potential PET-MAD, in a supercell of 64 atoms that repeats every 11.4 Å, with the crystal's lattice held. The interstitial and its saddles were then relaxed again in a cell of 256 atoms (19.7 Å), whose energies are given. The potential has no notion of charge. The interstitial can rest in several forms. Form A is a pair of P atoms 2.14 Å apart that share one P site. Form B, which is 0.03 eV higher, is at (0.20, 0.00, 0.21), with 1 In at 2.42 Å, 2 Al at 2.96 Å and 2 P at 2.23 Å (1 atom of In has moved 1.1 Å). Form C, which is 0.10 eV higher, is at (0.39, 0.21, 0.40), with 1 Al at 2.23 Å, 1 more Al at 3.05 Å, 2 In at 3.10 to 3.33 Å and 2 P at 2.23 Å (1 atom of Al has moved 1.0 Å). Form D, which is 0.28 eV higher, is a pair of P atoms 2.13 Å apart that share one P site. Energies are counted from the interstitial's lowest form. The interstitial's lowest hops are one from form D to form D, of 1.40 Å along a, with its saddle at 0.39 eV; one from form C to form C, of 1.56 Å, at 0.40 eV; one from form A to form C, in which 2 atoms move together, by 1.70 and 1.15 Å, at 0.41 eV; one from form C to form D, in which 2 atoms move together, by 1.33 and 1.22 Å, at 0.42 eV; one from form C to form C, of 0.87 Å along a, at 0.42 eV. Of 40 candidate hops, 18 were followed to a saddle. The search dropped 11 of the 40 beforehand, for lying over about 5 eV halfway or for sliding to another resting place. As the potential relaxes them, without DFT, the hops that it followed to a saddle cross the crystal in the ab plane at 0.41 eV. That figure doesn't count as a value. Every barrier, place, length and energy here, but the perfect crystal's, comes from structures that the learned potential relaxed and DFT didn't. In the supercell the potential has 0.44 eV for the saddle that limits its own easiest path, and on the same structures, with no atom moved, a second potential, PET-OMat, has 0.31 eV.", "The remaining notes are on the crystal's structure and ground state.", "Another structure of this formula, one from Alexandria in space group I-42d, lies 14 meV per atom below the crystal."]}, "run_times": {"this_calculation": ["The learned potential PET-MAD, relaxations and nudged elastic bands for an interstitial's hops, then single points of the smaller cell in PET-OMat (65 atoms, at least 18 paths, minima and saddles relaxed again with 257 atoms): 2.1 h on 16 vCPUs (AMD EPYC)."]}}